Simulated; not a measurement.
{"material": "amorphous SiO₂/largely crystalline HfO₂ with an oxide layer of 75% Ti and 25% Mg", "family": "dipole layers between amorphous silica and largely crystalline hafnia", "design": {"dopant": "Mg", "codopant": "Ti", "share": 75}, "added_cations_1e14_per_cm2": {"Mg": 1.81, "Ti": 5.44}, "method": "Learned potentials made this structure. NEP89 quenched the two films, and PET-MAD relaxed them, and then, with every mass set to 25 u, melted the middle of the stack at 5000 K, held it at 3200 K for 4.5 ps, cooled it to 1400 K in 9 ps and then to 100 K, and relaxed it. r²SCAN at 500 eV (PAW, Γ point, dipole correction) then relaxed it for up to 12 steps, towards 0.12 eV/Å. Atoms tagged 0 stayed where the potentials put them, and those tagged 2 moved as one body. The undoped stacks' and crystalline oxides' values were calculated beforehand in the DFT code, with the same PAW files. A threshold shift is the vacuum step of a blank, which is the same stack with a layer of HfO₂, less this stack's.", "check_against_measurements": "This method missed its check: for six elements, differences between mean shifts were 0.32 V off, where 0.25 was allowed and predicting no change gives 0.44. That supports a large change's direction, and not its size. The other quantities are unchecked. Measured with Ti alone, in other stacks: about +0.25 V for 1 nm of its oxide (Maeng et al., Applied Physics Letters 96, 082905, 2010).", "limits": "There is no silicon channel, gate metal or fixed charge, and the layer was put at the interface by hand. The potentials have no explicit long-range electrostatics. PET-MAD's energies favour large dipoles more than r²SCAN's do, so it probably exaggerates differences between layers. The slab's free faces can set its gap. The melt's height is fixed by an assumed volume for each oxide, which the added thickness mostly repeats.", "note": "This is one small glass. Its step scatters from glass to glass by 0.6 to 1.2 V, depending on the layer, so only the mean of many is a prediction. A state's shares are as the DFT code divides it among the atoms, and another division would give other shares.", "zero_of_the_shifts": "The blank only adds HfO₂ to HfO₂, which should shift nothing, yet its vacuum step lies 0.26 ± 0.05 V from that of the stack with no layer, for an unknown cause. So the zero of these shifts is unsure by about that much, and those from the blank were mostly more negative than the measured ones. This layer's mean shift is negative from the blank and positive from the stack with no layer, so the calculation doesn't show which way it moves a threshold.", "threshold_shift_of_all_cells_V": {"mean": -0.209, "standard_error": 0.064, "cells": 125, "mean_from_the_stack_with_no_layer": 0.057}, "r2SCAN": {"vacuum_step_hafnia_less_silica_eV": -1.151, "slab_gap_eV": 3.247, "highest_filled_state_shares": {"O": 0.95, "Si": 0.01, "Hf": 0.02, "Ti": 0.02, "Mg": 0.01}, "lowest_empty_state_shares": {"O": 0.21, "Si": 0.01, "Hf": 0.03, "Ti": 0.75, "Mg": 0.0}, "threshold_shift_V": -0.442, "largest_force_left_eV_per_angstrom": 0.082, "dopants": {"Mg": {"effective_coordination_number": 3.35, "oxygen_bond_angstrom": 1.918, "share_of_its_oxygens_on_Si": 0.57, "share_of_its_oxygens_on_Hf": 0.43}, "Ti": {"effective_coordination_number": 4.41, "oxygen_bond_angstrom": 1.881, "share_of_its_oxygens_on_Si": 0.33, "share_of_its_oxygens_on_Hf": 0.62}}, "Si_O_Si_bridges": 42, "oxygens_on_one_Si": 12, "O_O_bonds": 0}, "structure_from_the_learned_potentials": {"cell_angstrom": [10.5, 10.5, 29.0], "elements": "O O O Si O O Si O O Si Si Si O O Si Si O Si O Si O Si Si Si O O Si O Si O O O Si Si O O Si O O Si O O Si O O O O O O O O O O Si O Si Si O O Si O O O O O O O O Si O O O O O O O Hf Hf Hf Hf Hf Hf O Hf O Hf O O O O Hf O Hf O O O Hf O O Hf O O O O O O Hf Hf O O O O Hf Hf O O O O O O O O O O Hf O O O O O Hf Hf Hf Hf O Hf O Hf O O O O O Hf Ti Ti Mg O Ti Ti O O O O Ti O O O Ti O O O Mg O O O", "tags": "1001000010000011101111011111001000101000010000101111001100011000011101012112222121111112122211222211221111112121212121112122212122112222121212211111111111111111111111", "positions_angstrom": [[7.021, 9.216, 11.083], [1.394, 6.51, 7.666], [8.62, 4.161, 5.408], [6.007, 9.452, 12.343], [8.257, 10.079, 8.948], [5.277, 7.773, 5.88], [3.845, 8.242, 6.448], [9.301, 0.424, 6.846], [1.985, 8.294, 11.594], [4.896, 7.31, 9.159], [1.675, 0.043, 9.034], [8.517, 4.153, 8.536], [9.757, 8.275, 7.58], [2.667, 0.768, 7.997], [8.466, 9.859, 10.584], [6.528, 1.886, 13.249], [5.03, 2.343, 12.737], [6.628, 7.547, 6.734], [4.499, 5.932, 9.872], [3.294, 9.198, 11.128], [4.148, 1.833, 10.163], [0.402, 7.763, 11.268], [4.367, 3.67, 6.451], [6.101, 7.393, 14.692], [10.131, 1.904, 16.325], [8.208, 4.548, 10.121], [6.972, 3.846, 10.973], [6.629, 0.299, 13.003], [2.022, 5.938, 6.283], [6.277, 7.185, 8.301], [0.397, 10.255, 14.834], [3.202, 4.806, 6.316], [3.911, 0.792, 6.986], [8.727, 9.536, 7.498], [6.402, 2.818, 9.86], [3.847, 7.892, 8.052], [0.205, 1.334, 14.855], [3.892, 2.138, 6.028], [4.679, 3.568, 8.04], [0.535, 7.675, 8.386], [0.061, 2.708, 6.577], [7.499, 2.903, 12.248], [7.195, 4.681, 6.079], [7.486, 8.92, 6.666], [1.434, 8.998, 8.63], [0.747, 5.16, 5.566], [0.311, 6.658, 12.44], [3.81, 9.864, 6.205], [4.371, 9.78, 12.23], [9.906, 2.087, 13.745], [9.707, 8.861, 11.108], [7.002, 6.038, 14.899], [7.202, 4.192, 7.616], [10.064, 4.243, 6.228], [5.956, 4.903, 11.643], [4.374, 5.349, 11.396], [5.148, 2.332, 8.969], [7.341, 6.294, 6.017], [0.371, 0.977, 8.833], [3.786, 2.437, 11.606], [2.458, 10.432, 10.442], [2.702, 7.331, 5.694], [9.688, 4.899, 7.679], [8.979, 2.593, 8.653], [5.714, 4.137, 5.601], [9.481, 4.615, 16.946], [3.507, 3.993, 11.281], [0.294, 7.004, 9.833], [9.943, 1.676, 7.701], [3.623, 6.21, 12.519], [5.21, 1.019, 7.982], [4.467, 8.404, 10.297], [10.019, 1.123, 23.592], [7.956, 2.241, 18.296], [10.019, 10.256, 19.877], [1.27, 3.517, 21.576], [3.023, 4.934, 22.057], [1.27, 2.271, 23.164], [8.276, 7.516, 23.167], [1.869, 6.352, 13.63], [6.522, 4.935, 22.056], [9.647, 0.871, 18.066], [4.667, 9.924, 17.764], [8.575, 3.788, 19.39], [6.757, 3.945, 16.517], [3.262, 0.833, 17.314], [6.192, 6.182, 17.386], [8.281, 8.765, 21.584], [7.748, 0.398, 16.792], [1.272, 6.044, 21.776], [10.023, 10.18, 22.07], [1.274, 8.766, 21.584], [0.802, 3.731, 16.29], [10.094, 7.565, 19.692], [10.026, 8.812, 23.546], [3.021, 8.814, 23.54], [8.271, 2.269, 23.162], [3.02, 3.566, 23.532], [1.651, 2.163, 15.0], [5.264, 2.094, 19.798], [10.02, 3.565, 23.537], [4.771, 0.796, 21.773], [4.144, 3.975, 14.766], [8.273, 5.751, 18.815], [6.131, 7.101, 20.032], [3.169, 4.852, 19.951], [4.869, 5.697, 19.016], [1.749, 3.447, 19.303], [4.773, 6.048, 21.769], [1.323, 0.133, 17.974], [6.519, 3.565, 23.528], [4.089, 1.257, 15.475], [3.02, 10.182, 22.066], [8.07, 7.536, 19.832], [3.026, 6.371, 23.585], [6.369, 4.066, 19.79], [8.274, 0.792, 21.778], [10.272, 4.849, 19.946], [3.335, 1.994, 19.561], [1.355, 4.928, 17.86], [3.021, 1.126, 23.588], [5.275, 1.958, 17.767], [1.269, 0.794, 21.779], [4.769, 3.522, 21.573], [6.521, 10.183, 22.065], [6.132, 0.198, 20.001], [6.523, 6.372, 23.584], [7.327, 8.824, 18.548], [8.277, 3.516, 21.576], [8.274, 6.045, 21.773], [10.363, 6.245, 18.149], [4.972, 8.951, 19.441], [4.77, 2.272, 23.158], [4.774, 7.518, 23.163], [10.022, 6.37, 23.589], [10.023, 4.932, 22.061], [4.056, 7.422, 18.452], [1.273, 7.517, 23.168], [4.158, 4.719, 17.386], [6.524, 8.814, 23.537], [3.046, 9.633, 19.968], [4.772, 8.77, 21.581], [6.519, 1.125, 23.586], [1.12, 9.1, 19.355], [1.079, 9.039, 16.112], [7.774, 5.664, 16.651], [4.2, 8.31, 16.624], [1.322, 4.845, 14.734], [3.386, 2.362, 14.325], [6.772, 2.053, 16.691], [6.783, 2.108, 14.794], [1.176, 7.819, 17.742], [6.545, 8.554, 15.739], [10.348, 2.521, 19.103], [5.12, 4.982, 15.963], [9.767, 9.517, 17.08], [1.444, 7.685, 14.969], [8.815, 0.776, 11.113], [7.966, 9.056, 16.863], [8.888, 7.181, 16.795], [2.779, 9.612, 16.163], [2.651, 1.894, 12.581], [9.393, 2.198, 12.029], [6.115, 8.089, 13.234], [4.626, 6.866, 15.247], [2.143, 2.653, 17.446]]}, "structure_after_r2SCAN": {"cell_angstrom": [10.5, 10.5, 29.0], "elements": "O O O Si O O Si O O Si Si Si O O Si Si O Si O Si O Si Si Si O O Si O Si O O O Si Si O O Si O O Si O O Si O O O O O O O O O O Si O Si Si O O Si O O O O O O O O Si O O O O O O O Hf Hf Hf Hf Hf Hf O Hf O Hf O O O O Hf O Hf O O O Hf O O Hf O O O O O O Hf Hf O O O O Hf Hf O O O O O O O O O O Hf O O O O O Hf Hf Hf Hf O Hf O Hf O O O O O Hf Ti Ti Mg O Ti Ti O O O O Ti O O O Ti O O O Mg O O O", "tags": "1001000010000011101111011111001000101000010000101111001100011000011101012112222121111112122211222211221111112121212121112122212122112222121212211111111111111111111111", "positions_angstrom": [[7.042, 9.471, 11.075], [1.394, 6.51, 7.666], [8.62, 4.161, 5.408], [6.059, 9.71, 12.336], [8.257, 10.079, 8.948], [5.277, 7.773, 5.88], [3.845, 8.242, 6.448], [9.301, 0.424, 6.846], [2.041, 8.351, 11.597], [4.896, 7.31, 9.159], [1.675, 0.043, 9.034], [8.517, 4.153, 8.536], [9.757, 8.275, 7.58], [2.667, 0.768, 7.997], [8.514, 10.003, 10.573], [6.574, 2.143, 13.282], [5.086, 2.614, 12.749], [6.628, 7.547, 6.734], [4.432, 5.949, 9.838], [3.36, 9.264, 11.109], [4.15, 1.914, 10.197], [0.406, 7.874, 11.26], [4.367, 3.67, 6.451], [6.41, 7.866, 14.734], [10.409, 2.503, 16.279], [8.224, 4.605, 10.09], [6.973, 3.927, 10.926], [6.63, 0.556, 13.046], [2.022, 5.938, 6.283], [6.277, 7.185, 8.301], [0.788, 10.921, 14.801], [3.202, 4.806, 6.316], [3.911, 0.792, 6.986], [8.727, 9.536, 7.498], [6.409, 2.85, 9.848], [3.847, 7.892, 8.052], [0.453, 1.975, 14.781], [3.892, 2.138, 6.028], [4.679, 3.568, 8.04], [0.535, 7.675, 8.386], [0.061, 2.708, 6.577], [7.541, 3.049, 12.216], [7.195, 4.681, 6.079], [7.486, 8.92, 6.666], [1.434, 8.998, 8.63], [0.747, 5.16, 5.566], [0.294, 6.889, 12.522], [3.81, 9.864, 6.205], [4.42, 9.931, 12.17], [10.018, 2.561, 13.677], [9.748, 8.989, 11.06], [7.314, 6.523, 14.909], [7.202, 4.192, 7.616], [10.064, 4.243, 6.228], [5.97, 5.008, 11.567], [4.38, 5.441, 11.394], [5.148, 2.332, 8.969], [7.341, 6.294, 6.017], [0.371, 0.977, 8.833], [3.8, 2.542, 11.638], [2.479, 10.463, 10.426], [2.702, 7.331, 5.694], [9.688, 4.899, 7.679], [8.979, 2.593, 8.653], [5.714, 4.137, 5.601], [9.747, 5.124, 17.172], [3.486, 4.101, 11.336], [0.307, 7.045, 9.86], [9.943, 1.676, 7.701], [3.719, 6.384, 12.5], [5.21, 1.019, 7.982], [4.513, 8.436, 10.288], [10.431, 1.854, 23.535], [8.294, 2.792, 18.352], [10.386, 10.898, 19.849], [1.682, 4.248, 21.519], [3.434, 5.665, 22.0], [1.682, 3.002, 23.107], [8.688, 8.247, 23.11], [1.992, 6.839, 13.571], [6.934, 5.666, 22.0], [10.005, 1.485, 18.065], [5.089, 10.505, 17.655], [9.005, 4.476, 19.226], [7.158, 4.479, 16.46], [3.582, 1.408, 17.424], [6.582, 6.759, 17.383], [8.693, 9.496, 21.528], [8.144, 0.986, 16.715], [1.684, 6.775, 21.72], [10.435, 10.911, 22.013], [1.685, 9.497, 21.527], [1.088, 4.292, 16.367], [10.517, 8.235, 19.662], [10.438, 9.543, 23.49], [3.433, 9.545, 23.483], [8.683, 3.0, 23.105], [3.431, 4.298, 23.475], [1.808, 2.946, 14.862], [5.698, 2.799, 19.743], [10.432, 4.296, 23.48], [5.182, 1.527, 21.716], [4.467, 4.458, 14.776], [8.661, 6.5, 18.806], [6.545, 7.819, 19.99], [3.551, 5.551, 19.915], [5.274, 6.351, 19.001], [2.164, 4.129, 19.269], [5.185, 6.779, 21.712], [1.651, 0.84, 18.038], [6.931, 4.296, 23.471], [4.178, 1.806, 15.518], [3.431, 10.913, 22.009], [8.483, 8.25, 19.813], [3.438, 7.102, 23.528], [6.77, 4.746, 19.701], [8.685, 1.523, 21.721], [10.663, 5.528, 19.903], [3.759, 2.698, 19.533], [1.723, 5.574, 17.836], [3.433, 1.857, 23.531], [5.634, 2.548, 17.723], [1.681, 1.525, 21.722], [5.18, 4.253, 21.517], [6.933, 10.914, 22.008], [6.533, 0.868, 19.938], [6.935, 7.103, 23.528], [7.763, 9.458, 18.442], [8.689, 4.248, 21.519], [8.686, 6.776, 21.716], [10.754, 6.92, 18.126], [5.404, 9.623, 19.369], [5.182, 3.003, 23.101], [5.186, 8.249, 23.106], [10.434, 7.101, 23.532], [10.435, 5.662, 22.005], [4.427, 8.051, 18.468], [1.685, 8.248, 23.111], [4.591, 5.245, 17.433], [6.936, 9.545, 23.48], [3.464, 10.36, 19.856], [5.184, 9.501, 21.524], [6.931, 1.856, 23.529], [1.521, 9.754, 19.314], [1.4, 9.616, 16.003], [8.137, 6.254, 16.66], [4.448, 8.856, 16.639], [1.486, 5.536, 14.89], [3.59, 2.872, 14.314], [7.135, 2.611, 16.684], [6.862, 2.48, 14.797], [1.569, 8.463, 17.692], [6.979, 9.09, 15.628], [10.748, 3.198, 18.992], [5.459, 5.472, 15.941], [10.171, 10.123, 17.048], [1.776, 8.333, 14.784], [8.917, 0.915, 11.074], [8.382, 9.655, 16.752], [9.325, 7.728, 16.659], [3.063, 10.18, 16.246], [2.75, 2.012, 12.688], [9.425, 2.37, 11.986], [6.242, 8.377, 13.224], [4.96, 7.376, 15.356], [2.519, 3.267, 17.399]]}, "run_times": ["melt and quench of 2 cells with the learned potential PET-MAD, 64 runs (166 atoms): 2,293 to 5,733 s each on 4 vCPUs (AMD EPYC, Intel Xeon).", "r²SCAN relaxation, 127 runs (166 atoms): 90 to 1,188 s each on 16 vCPUs (AMD EPYC, Intel Xeon).", "HSE06 single point, 4 runs (166 atoms): 429 to 590 s each on 16 vCPUs (AMD EPYC)."]}